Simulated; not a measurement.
{"formula": "La2Zn5Sn", "space_group": "Cmcm", "property": "Mössbauer parameters", "of": {"nucleus": "119Sn"}, "method": {"name": "r²SCAN", "program": "dft", "known_error": "In our tests its isomer shifts missed 27 measured ones by 0.12 mm/s on average, and its splittings were typically a quarter off, and too large for tin(II)."}, "notes": ["The parameters are for atoms at rest. Velocities are for the γ ray of 23.87 keV. The splitting has the sign of eQVzz, for the excited level's tabulated quadrupole moment Q of −132 mb (Stone, IAEA, INDC(NDS)-0833, 2021).", "The isomer shift is against CaSnO₃ or SnO₂, from the density at the nucleus by a straight line that is fitted to the measured shifts of 27 sites. How well it ranks similar crystals hasn't been tested.", "Spin–orbit coupling is left out, which can move the gradients at and beside Sn. In our tests it moved some heavy elements' by next to nothing, and Bi's in Bi₂Se₃ by over half."], "values": {"sites": {"Sn": {"isomer_shift_mm_per_s": 1.79, "quadrupole_splitting_mm_per_s": 0.67, "Vzz_1e21_V_per_m2": -7.93, "asymmetry": 0.34, "Vzz_axis": "along a"}}}, "structure": {"cell": {"a": 4.541, "b": 16.719, "c": 9.099}, "sites": [["La", "4a", 0, 0, 0], ["La", "4c", 0, 0.2079, 0.25], ["Zn", "4c", 0, 0.3971, 0.25], ["Zn", "8f", 0, 0.1847, 0.6096], ["Zn", "8f", 0, 0.3432, 0.5129], ["Sn", "4c", 0, 0.5573, 0.25]], "relaxed_in": "r²SCAN", "starting_structure": "a measured one from the Crystallography Open Database"}, "ground_state": {"method": "r²SCAN", "program": "dft", "energy_above_hull_meV_per_atom": 1, "magnetic_order": "none"}, "notes_on_the_results": {"notes": ["By Löwdin's projections, Sn's valence shell holds 1.46 s and 3.55 p electrons, of which the p orbital along the axis of Vzz holds 1.17 electrons, and the two across it 1.19 each on average. These counts move charge from anions to cations, so they compare only between sites with like neighbours, and to about 0.03 electron. In our tests an imbalance of under 0.2 electron followed the gradient poorly. In a few test crystals an s electron was worth about +3.6 mm/s of shift, and a p electron −0.4."]}, "run_times": {"this_property": ["r²SCAN single point with electric field gradients, 2 runs (16 atoms): 20 s (270 k-points) and 31 s (600 k-points) on 16 vCPUs (AMD EPYC).", "r²SCAN single point (16 atoms, 270 k-points): 20 s on 16 vCPUs (AMD EPYC).", "Together these used 19 vCPU-minutes."]}}